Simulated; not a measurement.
{"formula": "K2SnS6O21", "space_group": "P-3", "property": "lattice thermal conductivity", "of": {"temperature_K": 600}, "method": {"name": "the phonons' Boltzmann equation by relaxation times, with three-phonon and isotope scattering, and wave-like tunnelling between branches, on forces from r²SCAN", "program": "The DFT code and phono3py 4.13, with our own scripts for the force constants", "known_error": "In our tests near 300 K, some in PBEsol, crystals that were too anharmonic for this method or had imaginary modes came out at 0.3 to 4 times the measured value."}, "notes": ["The crystal is taken as perfectly ordered, and any mixing of its elements on one kind of site, as in a solid solution, would usually lower the conductivity, and greatly if their masses differ widely.", "An element's sites are numbered in the order in which the structure lists them.", "Wavevectors q are in the reciprocal axes of the conventional cell.", "The values leave out spin–orbit coupling.", "The remaining notes are on the crystal's structure and ground state.", "The gap in r²SCAN is typically 20 to 30% too narrow, by our tests."], "caution": "Some of these results are doubtful; see the notes after them.", "structure": {"cell": {"a": 9.907, "c": 10.766}, "sites": [["K", "2d", "1/3", "2/3", 0.0591], ["K", "2d", "1/3", "2/3", 0.636], ["Sn", "2c", 0, 0, 0.2595], ["S", "6g", 0.0574, 0.3372, 0.8437], ["S", "6g", 0.1669, 0.8096, 0.3528], ["O", "6g", 0.0024, 0.6658, 0.2995], ["O", "6g", 0.0495, 0.6553, 0.0724], ["O", "6g", 0.053, 0.1836, 0.8557], ["O", "6g", 0.063, 0.1894, 0.3712], ["O", "6g", 0.1505, 0.4342, 0.2602], ["O", "6g", 0.1818, 0.7529, 0.4704], ["O", "6g", 0.2133, 0.4648, 0.8381]], "relaxed_in": "r²SCAN", "starting_structure": "a calculated one from the Materials Project"}, "values": {"conductivity_W_per_m_K": null}, "ground_state": {"method": "r²SCAN", "program": "dft", "energy_above_hull_meV_per_atom": 0, "magnetic_order": "none"}, "notes_on_the_results": {"notes": ["The conductivity isn't settled, since the fitted force constants give imaginary phonons, among them one of 8i cm⁻¹ at q = (2/3, −1/3, 1/4) (in the Brillouin zone of P-3), with 71% of its kinetic energy on O (18% on O3 and 17% on O2), 13% on Sn and 13% on S (11% on S2), which may be the fit's error or a real instability.", "With the imaginary modes simply left out, phono3py gives 1.1 W/(m K) at 600 K, as a mean over directions, with principal values from 1.0 to 1.1. That is by relaxation times and tunnelling, and without four-phonon scattering. It may be far off, and counts as no value. In our test in DFT, five real crystals with modes of up to 110i cm⁻¹ came out at 0.3 to 1.9 times their measured conductivities.", "Its harmonic spectrum, by frozen waves, leaves it unsettled whether any mode is imaginary. The lowest came out at 7i cm⁻¹ at A."]}, "run_times": {"this_property": ["Drawing of randomly displaced supercells: 9 s on 4 vCPUs (AMD EPYC).", "r²SCAN single point, 52 runs: from 11 s (180 atoms, 2 k-points) to 3.0 min (300 atoms, 4 k-points) on 16 vCPUs, summing to 53 min.", "r²SCAN DFPT permittivity and Born charges with their ground state (60 atoms, 12 k-points, further k-points of its own for the field's response): 35 s on 16 vCPUs (AMD EPYC).", "phono3py, harmonic phonons, after a fit of force constants to given forces (60 atoms, 75 q-points): 10 min on 16 vCPUs (AMD EPYC).", "phono3py, phonon Boltzmann transport by relaxation times with three-phonon scattering, after a fit of force constants to given forces (60 atoms, 75 q-points): 16 min on 16 vCPUs (Intel Xeon).", "Together these used 21 vCPU-hours."]}}